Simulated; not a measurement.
{"subject": "Diffusion of In in place of Ti, with one Ti vacancy, along the (011) twin boundary of TiSi2 (C54)", "series": ["Vacancies, alone or with a guest, diffusing along the (011) twin boundary of TiSi2 (C54), in which the moving element changes", "Diffusion of In in place of Ti, with one Ti vacancy, along grain boundaries of TiSi2 (C54), in which the boundary changes"], "method": "Plane-wave PAW r²SCAN, at a cutoff of 360 eV, with no spin–orbit coupling, zero-point energy, tunnelling or entropy. The periodic cell has 192 sites and one defect, 11.2 Å from its images. Its size is fixed, as are the atoms at its second boundary, 12.0 Å away. The perfect crystal's cell has 96 sites, and meshes that are about as dense. The perfect crystal's lowest form was also relaxed in r²SCAN in a cell of 384 sites. That changes its lowest energy by -0.13 eV in r²SCAN, and the segregation energies count from there. PBEsol and RPBE take r²SCAN's change. The perfect crystal's barriers are still the smaller cell's. A learned potential proposed the defect's forms and the hops between them, some of several atoms at once, within about 4.5 Å of the boundary. An optimiser of ours then relaxed on r²SCAN's forces the forms that might be lowest, and the forms and saddles of the lowest routes, aiming at 0.03 eV/Å, on 4 k-points and with a Gaussian smearing of 0.25 eV. Those runs had no spin. It passed by those of the host's hops that the potential, corrected by the case's DFT results, put about 0.3 eV or more under their route's top. Hops in which atoms pass from site to site in a ring round the cell, or that take an antisite about half its width from the rest of the defect, were left out. Each relaxed hop was traced from end to end, in steps that move no atom by more than about 1 Å, so a short one may have no points but its ends and its top. No frequencies were calculated. Each energy is a single point on 22 k-points, with a search for lower electronic states, extrapolated from a smearing of 0.15 eV. There the program solves a few k-points and interpolates to the rest, and the search's trials take a coarser mesh. The other methods are such single points on r²SCAN's deciding structures, on 22 k-points, scaled to their own volume of TiSi2: PBEsol (330 eV, lengths × 0.996) and RPBE (330 eV, lengths × 1.0114). Lengths, charges and moments are r²SCAN's. A route is a chain of hops that carries In on without end, at least partly along the named direction, and its migration barrier is its highest point over that defect's lowest form. A guest and its vacancy or extra atom travel together, within about half the cell's width, so routes on which they part are left out. Of the host's atoms only Ti was sent from site to site, so forms and routes with antisites weren't sought, though any that turned up count. They could raise or lower the barrier. Each migration barrier counts from the lowest state in its own cell, so where the boundary binds the mover it can have a higher one than the crystal and still carry more.", "known_errors": "In random cases without a gap, a second search, twice as hard and on another potential, changed the easiest direction's value by 0.03 eV on average (2% of the mean value), and by over 0.1 eV in 4 of 32, and the other direction's by 0.02 eV on average (1% of the mean value), and by over 0.1 eV in 3 of 32. In tests, mostly of metals' grain boundaries, a new search in a cell of about twice the area changed the easiest direction's value by 0.15 eV on average (8% of the mean value), and by over 0.1 eV in 7 of 12, and the other direction's by 0.13 eV on average (6% of the mean value), and by over 0.1 eV in 3 of 11. One ordered boundary or interface at 0 K isn't a real one, which is more disordered and has many routes. ", "lab_check": "Too few measurements could be compared to pass or fail our migration barriers in conducting compounds. The mean error of r²SCAN was 1.56 eV for 3 loosely measured activation energies of guests in films of TiN (205% of their size, with all of ours too high). Such measurements disagree widely, and a film may have open gaps between its grains.", "clean_boundary": {"method": "r²SCAN", "crystal": "C54", "disorientation_deg": 88.03, "energy_J_m2": 0.273, "excess_volume_A": 0.12, "work_of_separation_J_m2": 3.71, "roomiest_hole_radius_A": 2.19, "roomiest_hole_radius_in_the_bulk_A": 1.74, "repeat_in_coincidence_cells": 1, "found_by": "A search of 1,394 trials on interatomic potentials, ranked by the learned PET-MAD, varied the grains' slide, the boundary's number of atoms and its repeat, at the crystal's composition. r²SCAN relaxed the lowest candidates, and this is the lowest of those that ended soundly, or the simplest that ties with it."}, "doubts": ["Some of these results are doubtful; see the notes after them."], "in_the_perfect_crystal": [{"defect": "In in place of Ti, with one Ti vacancy", "searched": {"PET-MAD": {"starts": 30, "forms": 16, "paths": 159}, "r²SCAN": {"forms": 12, "paths": 3, "further_tops_looked_at": 8}}, "forms": [{"form": "A", "In": {"neighbours_A": {"Si": [2.71, 2.73, 2.74, 2.74, 2.93, 2.94, 2.97, 2.97, 2.97, 3.0], "Ti": [3.16, 3.18, 3.2]}, "next_atom_beyond_those_A": 4.17, "Voronoi_volume_A3": 17.2, "from_the_nearest_Ti_site_A": 0.03, "Bader_charge_e": 0.34}, "emptiest_Ti_site_before_it_was_emptied": {"neighbours_A": {"Si": [2.55, 2.55, 2.55, 2.55, 2.74, 2.74, 2.74, 2.74, 2.78, 2.78], "Ti": [3.19, 3.19, 3.19, 3.19]}, "next_atom_beyond_those_A": 4.18, "Voronoi_volume_A3": 14.0}, "nearest_atom_to_that_site_now_A": 2.41, "In_to_that_A": 3.17, "over_the_lowest_form_eV": {"r²SCAN": 0.0}}, {"form": "B", "In": {"neighbours_A": {"Si": [2.69, 2.72, 2.75, 2.79, 2.91, 2.95, 2.98, 2.98, 3.0, 3.02], "Ti": [3.14, 3.16, 3.17, 3.29]}, "next_atom_beyond_those_A": 4.16, "Voronoi_volume_A3": 17.0, "from_the_nearest_Ti_site_A": 0.09, "Bader_charge_e": 0.34}, "emptiest_Ti_site_before_it_was_emptied": {"neighbours_A": {"Si": [2.55, 2.55, 2.55, 2.55, 2.74, 2.74, 2.74, 2.74, 2.78, 2.78], "Ti": [3.19, 3.19, 3.19, 3.19]}, "next_atom_beyond_those_A": 4.18, "Voronoi_volume_A3": 14.0}, "nearest_atom_to_that_site_now_A": 2.27, "In_to_that_A": 4.57, "over_the_lowest_form_eV": {"r²SCAN": 0.0}}, {"form": "C", "In": {"neighbours_A": {"Si": [2.7, 2.76, 2.78, 2.89, 2.91, 2.91, 2.91, 2.96, 3.03, 3.05], "Ti": [3.11, 3.13, 3.19, 3.3]}, "next_atom_beyond_those_A": 4.04, "Voronoi_volume_A3": 17.1, "from_the_nearest_Ti_site_A": 0.13, "Bader_charge_e": 0.34}, "emptiest_Ti_site_before_it_was_emptied": {"neighbours_A": {"Si": [2.55, 2.55, 2.55, 2.55, 2.74, 2.74, 2.74, 2.74, 2.78, 2.78], "Ti": [3.19, 3.19, 3.19, 3.19]}, "next_atom_beyond_those_A": 4.18, "Voronoi_volume_A3": 14.0}, "nearest_atom_to_that_site_now_A": 2.03, "In_to_that_A": 4.77, "over_the_lowest_form_eV": {"r²SCAN": 0.03}}, {"form": "D", "In": {"neighbours_A": {"Si": [2.73, 2.73, 2.76, 2.76, 3.08, 3.09, 3.15, 3.16, 3.34, 3.35], "Ti": [2.85, 2.86, 2.86]}, "next_atom_beyond_those_A": 4.23, "Voronoi_volume_A3": 18.6, "from_the_nearest_Ti_site_A": 2.53, "Bader_charge_e": 0.23}, "antisites": ["In on Si, 2.5 Å from the empty site"], "atoms_between_sites": ["Si", "Si"], "element_of_the_empty_site": "Ti", "emptiest_Ti_site_before_it_was_emptied": {"neighbours_A": {"Si": [2.55, 2.55, 2.55, 2.55, 2.74, 2.74, 2.74, 2.74, 2.78, 2.78], "Ti": [3.19, 3.19, 3.19, 3.19]}, "next_atom_beyond_those_A": 4.18, "Voronoi_volume_A3": 14.0}, "nearest_atom_to_that_site_now_A": 2.2, "In_to_that_A": 2.53, "host_atoms_well_off_their_sites": 2, "over_the_lowest_form_eV": {"r²SCAN": 2.35}}], "main_hops": [{"hop": 1, "between_forms": ["D", "C"], "atoms_that_move_A": [["Si", 3.23], ["In", 2.4], ["Si", 1.24], ["Si", 0.81]], "In_at_the_top": {"neighbours_A": {"Si": [2.56, 2.6, 2.66, 2.75, 2.89, 2.89], "Ti": [2.7, 2.89]}, "next_atom_beyond_those_A": 3.25, "Voronoi_volume_A3": 18.2}, "top_over_its_two_ends_eV": {"r²SCAN": [0.71, 3.03]}, "top_over_the_lowest_form_eV": {"r²SCAN": 3.06}}, {"hop": 2, "between_forms": ["C", "A"], "atoms_that_move_A": [["Ti", 4.64]], "Ti_at_the_top": {"neighbours_A": {"Si": [2.37, 2.51, 2.57, 2.66, 2.83, 2.97], "In": [2.75]}, "next_atom_beyond_those_A": 3.17, "Voronoi_volume_A3": 17.0, "Bader_charge_e": 1.22}, "top_over_its_two_ends_eV": {"r²SCAN": [3.91, 3.95]}, "top_over_the_lowest_form_eV": {"r²SCAN": 3.95}}], "lowest_route_in_any_direction": {"hops_in_a_repeat": 10, "repeat_A": 8.34, "highest_hop": 2, "migration_barrier_eV": {"r²SCAN": 3.95, "PBEsol": 4.33, "RPBE": 3.84}}}], "at_the_boundary": [{"defect": "In in place of Ti, with one Ti vacancy", "searched": {"PET-MAD": {"starts": 59, "forms": 76, "paths": 417}, "r²SCAN": {"forms": 23, "paths": 20, "further_tops_looked_at": 17}}, "forms": [{"form": "A", "In": {"height_A": 0.0, "neighbours_A": {"Si": [2.79, 2.79, 2.85, 2.85, 2.9, 2.9, 2.9, 2.91, 2.97, 2.97], "Ti": [3.0, 3.21, 3.21]}, "next_atom_beyond_those_A": 3.96, "Voronoi_volume_A3": 18.0, "from_the_nearest_Ti_site_A": 0.33, "Bader_charge_e": 0.44}, "emptiest_Ti_site_before_it_was_emptied": {"height_A": 0.0, "neighbours_A": {"Si": [2.58, 2.58, 2.59, 2.59, 2.75, 2.75, 2.79, 2.79, 2.84, 2.84], "Ti": [3.22, 3.22, 3.24, 3.24]}, "next_atom_beyond_those_A": 4.2, "Voronoi_volume_A3": 15.1}, "nearest_atom_to_that_site_now_A": 2.51, "In_to_that_A": 3.55, "over_the_lowest_form_eV": {"r²SCAN": 0.0}}, {"form": "B", "In": {"height_A": 0.0, "neighbours_A": {"Si": [2.76, 2.76, 2.86, 2.86, 2.89, 2.89, 2.89, 2.9, 3.04, 3.04], "Ti": [2.97, 3.19, 3.19]}, "next_atom_beyond_those_A": 3.66, "Voronoi_volume_A3": 17.7, "from_the_nearest_Ti_site_A": 0.41, "Bader_charge_e": 0.43}, "emptiest_Ti_site_before_it_was_emptied": {"height_A": 0.0, "neighbours_A": {"Si": [2.58, 2.58, 2.59, 2.59, 2.75, 2.75, 2.79, 2.79, 2.84, 2.84], "Ti": [3.22, 3.22, 3.24, 3.24]}, "next_atom_beyond_those_A": 4.2, "Voronoi_volume_A3": 15.1}, "nearest_atom_to_that_site_now_A": 2.36, "In_to_that_A": 4.22, "over_the_lowest_form_eV": {"r²SCAN": 0.2}}, {"form": "C", "In": {"height_A": 0.0, "neighbours_A": {"Si": [2.77, 2.77, 2.86, 2.86, 2.92, 2.92, 2.92, 2.92, 3.02, 3.02], "Ti": [3.04, 3.18, 3.18]}, "next_atom_beyond_those_A": 3.59, "Voronoi_volume_A3": 18.0, "from_the_nearest_Ti_site_A": 0.35, "Bader_charge_e": 0.42}, "emptiest_Ti_site_before_it_was_emptied": {"height_A": 0.0, "neighbours_A": {"Si": [2.58, 2.58, 2.59, 2.59, 2.75, 2.75, 2.79, 2.79, 2.84, 2.84], "Ti": [3.22, 3.22, 3.24, 3.24]}, "next_atom_beyond_those_A": 4.2, "Voronoi_volume_A3": 15.1}, "nearest_atom_to_that_site_now_A": 2.5, "In_to_that_A": 4.7, "over_the_lowest_form_eV": {"r²SCAN": 0.27}}, {"form": "D", "In": {"height_A": 0.0, "neighbours_A": {"Si": [2.78, 2.78, 2.84, 2.84, 2.86, 2.86, 2.94, 2.94, 3.02, 3.02], "Ti": [2.96, 3.24, 3.24]}, "next_atom_beyond_those_A": 3.59, "Voronoi_volume_A3": 17.8, "from_the_nearest_Ti_site_A": 0.36, "Bader_charge_e": 0.43}, "emptiest_Ti_site_before_it_was_emptied": {"height_A": 0.0, "neighbours_A": {"Si": [2.58, 2.58, 2.59, 2.59, 2.75, 2.75, 2.79, 2.79, 2.84, 2.84], "Ti": [3.22, 3.22, 3.24, 3.24]}, "next_atom_beyond_those_A": 4.2, "Voronoi_volume_A3": 15.1}, "nearest_atom_to_that_site_now_A": 2.49, "In_to_that_A": 4.79, "over_the_lowest_form_eV": {"r²SCAN": 0.35}}, {"form": "E", "In": {"height_A": 0.0, "neighbours_A": {"Si": [2.78, 2.78, 2.84, 2.85, 2.86, 2.86, 2.91, 2.91, 3.01, 3.01], "Ti": [2.99, 3.22, 3.23, 3.5]}, "next_atom_beyond_those_A": 3.95, "Voronoi_volume_A3": 17.7, "from_the_nearest_Ti_site_A": 0.33, "Bader_charge_e": 0.41}, "emptiest_Ti_site_before_it_was_emptied": {"height_A": 0.0, "neighbours_A": {"Si": [2.58, 2.58, 2.59, 2.59, 2.75, 2.75, 2.79, 2.79, 2.84, 2.84], "Ti": [3.22, 3.22, 3.24, 3.24]}, "next_atom_beyond_those_A": 4.2, "Voronoi_volume_A3": 15.1}, "nearest_atom_to_that_site_now_A": 2.51, "In_to_that_A": 4.84, "over_the_lowest_form_eV": {"r²SCAN": 0.37}}, {"form": "F", "In": {"height_A": 0.13, "neighbours_A": {"Si": [2.73, 2.76, 2.86, 2.89, 2.91, 2.92, 2.94, 2.99, 3.04], "Ti": [2.87, 2.98, 3.13, 3.38]}, "next_atom_beyond_those_A": 3.87, "Voronoi_volume_A3": 18.4, "from_the_nearest_Ti_site_A": 0.3, "Bader_charge_e": 0.28}, "emptiest_Ti_site_before_it_was_emptied": {"height_A": 0.0, "neighbours_A": {"Si": [2.58, 2.58, 2.59, 2.59, 2.75, 2.75, 2.79, 2.79, 2.84, 2.84], "Ti": [3.22, 3.22, 3.24, 3.24]}, "next_atom_beyond_those_A": 4.2, "Voronoi_volume_A3": 15.1}, "nearest_atom_to_that_site_now_A": 2.41, "In_to_that_A": 3.44, "host_atoms_well_off_their_sites": 2, "over_the_lowest_form_eV": {"r²SCAN": 2.22}}, {"form": "G", "In": {"height_A": 0.15, "neighbours_A": {"Si": [2.61, 2.66, 2.67, 2.74, 2.87, 2.93, 2.99, 3.03, 3.06, 3.24], "Ti": [3.1, 3.32]}, "next_atom_beyond_those_A": 3.66, "Voronoi_volume_A3": 18.4, "from_the_nearest_Ti_site_A": 0.68, "Bader_charge_e": 0.47}, "emptiest_Ti_site_before_it_was_emptied": {"height_A": 0.0, "neighbours_A": {"Si": [2.58, 2.58, 2.59, 2.59, 2.75, 2.75, 2.79, 2.79, 2.84, 2.84], "Ti": [3.22, 3.22, 3.24, 3.24]}, "next_atom_beyond_those_A": 4.2, "Voronoi_volume_A3": 15.1}, "nearest_atom_to_that_site_now_A": 2.52, "In_to_that_A": 2.79, "host_atoms_well_off_their_sites": 2, "over_the_lowest_form_eV": {"r²SCAN": 3.47}}], "main_hops": [{"hop": 1, "between_forms": ["B", "D"], "atoms_that_move_A": [["In", 4.41]], "In_at_the_top": {"height_A": 0.49, "neighbours_A": {"Si": [2.45, 2.5, 2.57, 2.59, 2.88, 2.94], "Ti": [2.95, 3.03, 3.06]}, "next_atom_beyond_those_A": 3.61, "Voronoi_volume_A3": 19.0, "Bader_charge_e": 0.18}, "top_over_its_two_ends_eV": {"r²SCAN": [2.62, 2.47]}, "top_over_the_lowest_form_eV": {"r²SCAN": 2.82}}, {"hop": 2, "between_forms": ["B", "C"], "atoms_that_move_A": [["Ti", 3.34]], "Ti_at_the_top": {"height_A": 0.0, "neighbours_A": {"Si": [2.47, 2.47, 2.61, 2.61, 2.63, 2.63]}, "next_atom_beyond_those_A": 3.09, "Voronoi_volume_A3": 18.3, "Bader_charge_e": 1.25}, "top_over_its_two_ends_eV": {"r²SCAN": [2.74, 2.67]}, "top_over_the_lowest_form_eV": {"r²SCAN": 2.94}}, {"hop": 3, "between_forms": ["C", "D"], "atoms_that_move_A": [["Ti", 3.28]], "Ti_at_the_top": {"height_A": 0.0, "neighbours_A": {"Si": [2.44, 2.44, 2.6, 2.6, 2.67, 2.67, 3.13, 3.13]}, "next_atom_beyond_those_A": 3.7, "Voronoi_volume_A3": 18.8, "Bader_charge_e": 1.25}, "top_over_its_two_ends_eV": {"r²SCAN": [2.76, 2.67]}, "top_over_the_lowest_form_eV": {"r²SCAN": 3.02}}, {"hop": 4, "between_forms": ["G", "F"], "atoms_that_move_A": [["In", 2.97]], "In_at_the_top": {"height_A": 0.25, "neighbours_A": {"Si": [2.44, 2.56, 2.68, 2.93, 2.97, 3.09, 3.12]}, "next_atom_beyond_those_A": 3.2, "Voronoi_volume_A3": 21.1, "Bader_charge_e": 0.38}, "top_over_its_two_ends_eV": {"r²SCAN": [0.23, 1.48]}, "top_over_the_lowest_form_eV": {"r²SCAN": 3.71}}, {"hop": 5, "between_forms": ["one that isn't listed", "one that isn't listed"], "atoms_that_move_A": [["Ti", 3.3]], "Ti_at_the_top": {"height_A": 0.19, "neighbours_A": {"Si": [2.41, 2.45, 2.64, 2.64, 2.7, 2.73, 3.03, 3.06]}, "next_atom_beyond_those_A": 3.47, "Voronoi_volume_A3": 19.0, "Bader_charge_e": 1.25}, "top_over_the_lowest_form_eV": {"r²SCAN": 3.92}}, {"hop": 6, "between_forms": ["E", "G"], "atoms_that_move_A": [["Ti", 2.52], ["Si", 1.74], ["Si", 0.98]], "Ti_at_the_top": {"height_A": 0.42, "neighbours_A": {"Si": [2.48, 2.51, 2.52, 2.65, 2.71, 2.93], "Ti": [2.85]}, "next_atom_beyond_those_A": 3.21, "Voronoi_volume_A3": 18.6, "Bader_charge_e": 1.23}, "top_over_its_two_ends_eV": {"r²SCAN": [3.65, 0.54]}, "top_over_the_lowest_form_eV": {"r²SCAN": 4.01}}], "lowest_route_along_[100]": {"hops_in_a_repeat": 21, "repeat_A": {"[100]": 4.78, "[01-1]": 5.92}, "highest_hop": 6, "migration_barrier_eV": {"r²SCAN": 4.01, "PBEsol": 4.16, "RPBE": 3.75}}, "lowest_route_along_[01-1]": {"hops_in_a_repeat": 6, "repeat_A": {"[100]": 0.0, "[01-1]": 5.92}, "highest_hop": 3, "migration_barrier_eV": {"r²SCAN": 3.02, "PBEsol": 3.03, "RPBE": 2.8}}}], "result": {"in the perfect crystal": {"migration_barrier_eV": {"r²SCAN": 3.95, "PBEsol": 4.33, "RPBE": 3.84}}, "along [100]": {"migration_barrier_eV": {"r²SCAN": 4.01, "PBEsol": 4.16, "RPBE": 3.75}}, "along [01-1]": {"migration_barrier_eV": {"r²SCAN": 3.02, "PBEsol": 3.03, "RPBE": 2.8}}, "segregation_energy_eV_negative_if_bound": {"r²SCAN": -1.18, "PBEsol": -1.09, "RPBE": -1.05}, "easiest_top_over_the_lowest_state_in_the_perfect_crystal_eV": {"r²SCAN": 1.85, "PBEsol": 1.95, "RPBE": 1.76}, "easiest_direction_less_the_perfect_crystal_eV": {"r²SCAN": -0.92, "PBEsol": -1.3, "RPBE": -1.04}, "agreement": "The methods agree on the sign. In r²SCAN, PBEsol and RPBE the migration barrier is lower along the boundary. They span 0.38 eV, or 29% of the largest.", "with_the_segregation_energy_counted": {"about": "That difference plus the segregation energy is the change in the activation energy of the flux that this defect carries, while it's dilute and in equilibrium with the perfect crystal. A strongly bound one soon fills its sites, and then gains less. Another defect may carry more.", "easiest_direction_less_the_perfect_crystal_eV": {"r²SCAN": -2.1, "PBEsol": -2.38, "RPBE": -2.09}, "agreement": "The methods agree on the sign. In r²SCAN, PBEsol and RPBE that flux has a lower activation energy along the boundary. They span 0.29 eV, or 12% of the largest."}, "log10_rates": {"about": "The common logarithm of (kT/h) exp(−E/kT), per second, with that migration barrier as E. The prefactor is assumed, and entropies and correlation are left out, so it may be off by a few powers of ten. It's for a defect that is already there.", "at_100_C": {"easiest direction": {"r²SCAN": -27.9, "PBEsol": -28.0, "RPBE": -24.9, "spread": 3.1}, "perfect crystal": {"r²SCAN": -40.5, "PBEsol": -45.6, "RPBE": -39.0, "spread": 6.6}}, "at_400_C": {"easiest direction": {"r²SCAN": -9.5, "PBEsol": -9.5, "RPBE": -7.8, "spread": 1.7}, "perfect crystal": {"r²SCAN": -16.4, "PBEsol": -19.3, "RPBE": -15.6, "spread": 3.7}}}}, "structures": {"of": "In in place of Ti, with one Ti vacancy, at the boundary, relaxed in r²SCAN", "cell_A": [[9.5577, 5.9227, 0.0], [-9.5577, 5.9227, 0.0], [0.0, 0.0, 23.9105]], "boundary_at_z_A": 11.96, "symbols": "Si Si Si Si Si Si Si Si Si Si Si Si Si Si Si Si Si Si Si Si Si Si Si Si Si Si Si Si Si Si Si Si Ti Ti Ti Ti Ti Ti Ti Ti Si Si Si Si Si Si Si Si Si Si Si Si Si Si Si Si Si Si Si Si Si Si Si Si Si Si Si Si Si Si Si Si Si Si Si Si Si Si Si Si Si Si Si Si Si Si Si Si Si Si Si Si Si Si Si Si Si Si Si Si Si Si Si Si Si Si Si Si Si Si Si Si Si Si Si Si Si Si Si Si Si Si Si Si Si Si Si Si Si Si Si Si Si Si Si Si Ti Ti Ti Ti Ti Ti Ti Ti Ti Ti Ti Ti Ti Ti Ti Ti Ti Ti Ti Ti Ti Ti Ti Ti Ti Ti Ti Ti Ti Ti Ti Ti Ti Ti Ti Ti Ti Ti Ti Ti Ti Ti Ti Ti Ti Ti Ti Ti Ti Ti Ti Ti Ti Ti In", "lowest_form_A": [[-1.78, 11.53, 1.15], [-3.0, 8.57, 1.15], [-0.6, 9.53, 1.99], [-4.18, 6.57, 1.99], [-0.6, 9.53, 21.92], [-4.18, 6.57, 21.92], [-3.0, 8.57, 22.76], [-1.78, 11.53, 22.76], [3.0, 5.61, 1.15], [1.78, 2.65, 1.15], [4.18, 3.61, 1.99], [0.6, 0.65, 1.99], [4.18, 3.61, 21.92], [0.6, 0.65, 21.92], [1.78, 2.65, 22.76], [3.0, 5.61, 22.76], [3.0, 11.53, 1.15], [1.78, 8.57, 1.15], [4.18, 9.53, 1.99], [0.6, 6.57, 1.99], [4.18, 9.53, 21.92], [0.6, 6.57, 21.92], [1.78, 8.57, 22.76], [3.0, 11.53, 22.76], [7.78, 11.53, 1.15], [6.56, 8.57, 1.15], [8.95, 9.53, 1.99], [5.38, 6.57, 1.99], [8.95, 9.53, 21.92], [5.38, 6.57, 21.92], [6.56, 8.57, 22.76], [7.78, 11.53, 22.76], [-4.14, 10.6, 0.0], [-0.64, 7.63, 0.0], [0.64, 4.67, 0.0], [4.14, 1.71, 0.0], [0.64, 10.6, 0.0], [4.14, 7.63, 0.0], [5.42, 10.6, 0.0], [8.92, 7.63, 0.0], [-4.19, 8.43, 3.98], [-0.59, 11.39, 3.97], [-1.79, 9.44, 5.02], [-2.99, 6.48, 5.02], [-1.8, 11.3, 6.92], [-2.99, 8.31, 6.94], [-4.2, 6.37, 7.98], [-0.61, 9.36, 7.96], [-4.19, 8.26, 9.98], [-0.51, 11.2, 9.93], [-1.72, 9.31, 10.8], [-3.19, 6.19, 10.74], [-3.19, 6.19, 13.17], [-1.72, 9.31, 13.11], [-4.19, 8.26, 13.94], [-0.51, 11.21, 13.98], [-0.61, 9.36, 15.96], [-4.2, 6.36, 15.93], [-2.99, 8.31, 16.97], [-1.8, 11.3, 16.99], [-2.99, 6.48, 18.89], [-1.79, 9.44, 18.89], [-0.59, 11.38, 19.94], [-4.19, 8.43, 19.93], [0.59, 2.5, 3.97], [4.19, 5.46, 3.98], [2.99, 3.51, 5.01], [1.79, 0.56, 5.01], [2.99, 5.35, 6.91], [1.79, 2.4, 6.91], [0.58, 0.46, 7.94], [4.18, 3.4, 7.96], [0.6, 2.29, 9.94], [4.19, 5.24, 9.94], [2.96, 3.25, 10.8], [1.67, 0.26, 10.8], [1.67, 0.26, 13.11], [2.97, 3.25, 13.11], [0.6, 2.29, 13.97], [4.19, 5.24, 13.97], [4.18, 3.4, 15.94], [0.58, 0.46, 15.97], [1.79, 2.4, 17.0], [2.99, 5.35, 17.0], [1.79, 0.56, 18.9], [2.99, 3.51, 18.9], [4.19, 5.46, 19.93], [0.59, 2.5, 19.94], [0.59, 8.43, 3.98], [4.19, 11.39, 3.97], [2.99, 9.44, 5.01], [1.78, 6.48, 5.01], [2.99, 11.29, 6.91], [1.78, 8.32, 6.91], [0.59, 6.37, 7.98], [4.18, 9.33, 7.97], [0.61, 8.2, 9.75], [4.12, 11.17, 9.96], [2.99, 9.18, 10.79], [1.94, 6.1, 10.8], [1.93, 6.1, 13.11], [2.99, 9.18, 13.12], [0.61, 8.19, 14.16], [4.12, 11.17, 13.96], [4.18, 9.33, 15.94], [0.59, 6.37, 15.93], [1.78, 8.32, 17.0], [2.99, 11.29, 17.0], [1.79, 6.48, 18.9], [2.99, 9.44, 18.9], [4.19, 11.39, 19.94], [0.59, 8.43, 19.93], [5.36, 8.43, 3.98], [8.96, 11.39, 3.97], [7.76, 9.44, 5.01], [6.56, 6.48, 5.01], [7.77, 11.28, 6.92], [6.56, 8.32, 6.91], [5.36, 6.38, 7.97], [8.96, 9.3, 7.92], [5.36, 8.22, 9.95], [8.96, 11.01, 9.79], [7.73, 9.15, 10.81], [6.58, 6.22, 10.8], [6.58, 6.22, 13.11], [7.73, 9.15, 13.1], [5.36, 8.22, 13.96], [8.95, 11.01, 14.12], [8.96, 9.3, 15.98], [5.36, 6.38, 15.94], [6.56, 8.32, 17.0], [7.77, 11.28, 16.99], [6.56, 6.48, 18.9], [7.76, 9.44, 18.9], [8.96, 11.39, 19.94], [5.36, 8.43, 19.93], [-1.78, 7.5, 3.02], [-3.0, 10.46, 3.03], [-0.6, 7.39, 5.97], [-4.18, 10.36, 5.98], [-3.0, 10.27, 8.92], [-1.77, 7.29, 8.96], [-4.14, 10.11, 11.96], [-3.0, 10.27, 14.99], [-1.77, 7.3, 14.95], [-4.18, 10.36, 17.93], [-0.6, 7.39, 17.94], [-1.78, 7.5, 20.88], [-3.0, 10.46, 20.88], [3.0, 1.57, 3.02], [1.78, 4.53, 3.02], [4.19, 1.48, 5.98], [0.6, 4.44, 5.95], [1.78, 4.32, 8.9], [2.97, 1.38, 8.93], [4.12, 1.23, 11.96], [0.62, 4.15, 11.96], [1.78, 4.32, 15.01], [2.97, 1.38, 14.98], [0.6, 4.44, 17.95], [4.19, 1.47, 17.93], [3.0, 1.58, 20.89], [1.78, 4.53, 20.89], [3.0, 7.5, 3.03], [1.78, 10.46, 3.02], [4.17, 7.4, 5.97], [0.6, 10.37, 5.97], [1.78, 10.26, 8.88], [2.98, 7.29, 8.93], [4.13, 7.17, 11.96], [1.78, 10.26, 15.04], [2.98, 7.3, 14.98], [0.6, 10.37, 17.94], [4.17, 7.4, 17.94], [3.0, 7.5, 20.88], [1.78, 10.46, 20.89], [7.78, 7.5, 3.03], [6.56, 10.46, 3.02], [8.96, 7.4, 5.95], [5.37, 10.36, 5.98], [6.55, 10.24, 8.91], [7.77, 7.29, 8.91], [8.94, 7.19, 11.96], [5.39, 10.11, 11.96], [6.55, 10.24, 15.0], [7.77, 7.3, 15.0], [5.37, 10.36, 17.93], [8.96, 7.4, 17.96], [7.78, 7.5, 20.88], [6.55, 10.46, 20.89], [-0.7, 6.85, 11.95]], "top_of_the_easiest_route_A": [[-1.78, 11.53, 1.15], [-3.0, 8.57, 1.15], [-0.6, 9.53, 1.99], [-4.18, 6.57, 1.99], [-0.6, 9.53, 21.92], [-4.18, 6.57, 21.92], [-3.0, 8.57, 22.76], [-1.78, 11.53, 22.76], [3.0, 5.61, 1.15], [1.78, 2.65, 1.15], [4.18, 3.61, 1.99], [0.6, 0.65, 1.99], [4.18, 3.61, 21.92], [0.6, 0.65, 21.92], [1.78, 2.65, 22.76], [3.0, 5.61, 22.76], [3.0, 11.53, 1.15], [1.78, 8.57, 1.15], [4.18, 9.53, 1.99], [0.6, 6.57, 1.99], [4.18, 9.53, 21.92], [0.6, 6.57, 21.92], [1.78, 8.57, 22.76], [3.0, 11.53, 22.76], [7.78, 11.53, 1.15], [6.56, 8.57, 1.15], [8.95, 9.53, 1.99], [5.38, 6.57, 1.99], [8.95, 9.53, 21.92], [5.38, 6.57, 21.92], [6.56, 8.57, 22.76], [7.78, 11.53, 22.76], [-4.14, 10.6, 0.0], [-0.64, 7.63, 0.0], [0.64, 4.67, 0.0], [4.14, 1.71, 0.0], [0.64, 10.6, 0.0], [4.14, 7.63, 0.0], [5.42, 10.6, 0.0], [8.92, 7.63, 0.0], [-4.18, 8.43, 3.96], [-0.59, 11.39, 3.96], [-1.78, 9.44, 5.0], [-2.99, 6.47, 5.0], [-1.79, 11.29, 6.89], [-2.98, 8.31, 6.9], [-4.18, 6.31, 7.92], [-0.6, 9.35, 7.97], [-4.2, 8.16, 9.53], [-0.6, 11.2, 9.92], [-1.78, 9.26, 10.8], [-3.18, 6.16, 10.76], [-3.18, 6.16, 13.14], [-1.78, 9.26, 13.12], [-4.2, 8.16, 14.38], [-0.6, 11.2, 13.99], [-0.6, 9.35, 15.94], [-4.18, 6.31, 16.0], [-2.98, 8.31, 17.01], [-1.79, 11.28, 17.02], [-2.99, 6.47, 18.91], [-1.78, 9.44, 18.91], [-0.59, 11.39, 19.94], [-4.19, 8.43, 19.94], [0.59, 2.5, 3.96], [4.19, 5.47, 3.96], [3.0, 3.52, 5.01], [1.79, 0.55, 5.0], [2.97, 5.39, 6.9], [1.79, 2.38, 6.9], [0.59, 0.45, 7.95], [4.13, 3.47, 7.91], [0.61, 2.28, 9.97], [4.28, 5.23, 9.94], [3.0, 3.26, 10.79], [1.74, 0.28, 10.78], [1.74, 0.27, 13.13], [3.0, 3.26, 13.12], [0.61, 2.29, 13.94], [4.28, 5.24, 13.98], [4.12, 3.47, 16.01], [0.59, 0.44, 15.96], [1.79, 2.38, 17.01], [2.97, 5.39, 17.01], [1.78, 0.55, 18.91], [3.0, 3.52, 18.9], [4.19, 5.47, 19.95], [0.59, 2.5, 19.95], [0.58, 8.43, 3.97], [4.19, 11.38, 3.96], [2.99, 9.44, 5.0], [1.77, 6.48, 5.0], [2.98, 11.27, 6.9], [1.78, 8.32, 6.91], [0.6, 6.39, 8.0], [4.19, 9.34, 7.96], [0.61, 8.22, 9.84], [4.17, 11.1, 9.87], [2.98, 9.17, 10.81], [2.05, 6.03, 10.8], [2.04, 6.04, 13.11], [2.98, 9.17, 13.1], [0.61, 8.22, 14.07], [4.17, 11.1, 14.04], [4.19, 9.33, 15.95], [0.6, 6.39, 15.91], [1.78, 8.32, 17.0], [2.98, 11.27, 17.02], [1.77, 6.48, 18.91], [2.99, 9.44, 18.91], [4.19, 11.39, 19.95], [0.58, 8.43, 19.94], [5.37, 8.43, 3.96], [8.97, 11.39, 3.97], [7.77, 9.43, 5.0], [6.56, 6.48, 5.0], [7.78, 11.26, 6.9], [6.56, 8.32, 6.91], [5.36, 6.39, 7.94], [8.97, 9.29, 7.92], [5.4, 8.19, 9.92], [8.98, 10.99, 9.79], [7.74, 9.13, 10.81], [6.47, 6.15, 10.8], [6.47, 6.15, 13.12], [7.74, 9.13, 13.1], [5.4, 8.19, 13.99], [8.98, 10.99, 14.12], [8.96, 9.29, 15.98], [5.35, 6.39, 15.97], [6.56, 8.32, 17.0], [7.78, 11.26, 17.01], [6.56, 6.48, 18.91], [7.77, 9.43, 18.91], [8.97, 11.39, 19.94], [5.37, 8.43, 19.95], [-1.78, 7.49, 3.02], [-3.0, 10.46, 3.02], [-0.6, 7.4, 5.98], [-4.17, 10.37, 5.96], [-3.0, 10.26, 8.87], [-1.78, 7.26, 8.93], [-4.47, 8.17, 11.96], [-3.0, 10.26, 15.04], [-1.78, 7.26, 14.98], [-4.17, 10.37, 17.96], [-0.6, 7.39, 17.93], [-1.78, 7.49, 20.89], [-3.0, 10.46, 20.89], [3.0, 1.57, 3.02], [1.78, 4.54, 3.02], [4.18, 1.47, 5.95], [0.6, 4.43, 5.95], [1.79, 4.31, 8.89], [3.0, 1.36, 8.9], [0.67, 4.13, 11.96], [1.78, 4.31, 15.02], [3.0, 1.36, 15.02], [0.6, 4.43, 17.95], [4.18, 1.47, 17.96], [3.0, 1.57, 20.89], [1.78, 4.53, 20.89], [3.0, 7.5, 3.02], [1.78, 10.46, 3.02], [4.17, 7.41, 5.95], [0.6, 10.36, 5.96], [1.78, 10.26, 8.9], [2.99, 7.3, 8.92], [4.18, 7.18, 11.96], [0.6, 10.11, 11.96], [1.78, 10.26, 15.01], [2.98, 7.3, 14.99], [0.6, 10.36, 17.95], [4.17, 7.4, 17.97], [3.0, 7.5, 20.89], [1.78, 10.46, 20.89], [7.78, 7.5, 3.02], [6.56, 10.46, 3.02], [8.96, 7.4, 5.96], [5.38, 10.35, 5.95], [6.58, 10.24, 8.91], [7.75, 7.28, 8.91], [8.92, 7.12, 11.96], [5.42, 10.04, 11.96], [6.58, 10.24, 15.0], [7.75, 7.28, 15.0], [5.38, 10.35, 17.96], [8.96, 7.4, 17.95], [7.78, 7.5, 20.89], [6.56, 10.46, 20.89], [-0.59, 6.81, 11.95]]}, "notes_on_the_results": {"doubts": ["For In in place of Ti, with one Ti vacancy, at the boundary: its route along [100] passes a form with an atom on another element's site, and such routes weren't sought systematically.", "For In in place of Ti, with one Ti vacancy, in the perfect crystal: its route in any direction passes a form with an atom on another element's site, and such routes weren't sought systematically."]}, "run_times": ["search for forms and paths on the learned potential PET-MAD, 2 runs (191 atoms): 108 to 9,206 s each on 16 vCPUs (AMD EPYC, AMD EPYC 9755).", "force constants on the learned potential PET-MAD, from which DFT's optimiser starts, 11 runs (191 atoms): 63 to 615 s each on 8 vCPUs (AMD EPYC, AMD EPYC 9755, Intel Xeon).", "r²SCAN relaxations of forms, paths and saddles in the DFT code, 15 runs (191 atoms): 12 to 223 s each on one H100.", "search for forms and paths on the learned potential PET-MAD, 24 runs (95 to 191 atoms): 3 to 2,815 s each on 8 vCPUs (AMD EPYC, AMD EPYC 9755, Intel Xeon).", "r²SCAN single point, with a search for lower electronic states, in the DFT code, 15 runs (191 to 384 atoms): 33 to 75 s each on one H100.", "PBEsol stresses of the perfect crystal, for its lattice, in the DFT code (6 atoms): 76 s on 16 vCPUs (AMD EPYC).", "PBEsol single point, with a search for lower electronic states, in the DFT code, 3 runs (191 atoms): 25 to 31 s each on one H100.", "RPBE stresses of the perfect crystal, for its lattice, in the DFT code (6 atoms): 59 s on 16 vCPUs (AMD EPYC).", "RPBE single point, with a search for lower electronic states, in the DFT code, 3 runs (191 atoms): 21 to 25 s each on one H100.", "r²SCAN single point, with a search for lower electronic states, in the DFT code (192 atoms): 27 s on one H200.", "PBEsol single point, with a search for lower electronic states, in the DFT code (192 atoms): 19 s on one H200.", "RPBE single point, with a search for lower electronic states, in the DFT code (192 atoms): 24 s on one H200.", "r²SCAN relaxations of forms, paths and saddles in the DFT code, 12 runs (95 atoms): 74 to 2,366 s each on 8 vCPUs (AMD EPYC 9755).", "r²SCAN single point, with a search for lower electronic states, in the DFT code, 8 runs (95 to 96 atoms): 278 to 521 s each on 8 vCPUs (AMD EPYC, AMD EPYC 9755).", "PBEsol single point, with a search for lower electronic states, in the DFT code, 4 runs (95 to 96 atoms): 115 to 221 s each on 8 vCPUs (AMD EPYC, AMD EPYC 9755).", "RPBE single point, with a search for lower electronic states, in the DFT code, 4 runs (95 to 96 atoms): 99 to 212 s each on 8 vCPUs (AMD EPYC, AMD EPYC 9755).", "r²SCAN relaxation (95 atoms): 91 s on 8 vCPUs (AMD EPYC 9755).", "r²SCAN relaxation (383 atoms): 14 s on one H100."]}